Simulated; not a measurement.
{"formula": "ZnAlAsSe", "space_group": "R3m", "property": "point defect", "of": {"defect": "Se on As's site"}, "method": {"name": "r²SCAN supercell at one k-point, searched from several starting structures in PBEsol, corrected for its size, and set against HSE06's band edges", "program": "VASP 6.6.1, with our DFT code for the band edges and the permittivity, and pydefect 0.10.1 for the correction", "known_error": "This sort of defect wasn't checked systematically, but donors' levels deeper than 0.1 eV were 0.4 eV from measured ones on average, and anion vacancies' 0.6 eV; formation energies were 0.5 eV off for Schottky and Frenkel pairs, nearly all in halides, and a like calculation of neutral oxygen vacancies was 0.8 eV off."}, "notes": ["Charges from +1 to −1 were calculated, in a supercell of 48 atoms whose images lie 10.6 Å apart. There, at one mean-value k-point, away from Γ, VASP relaxed ten defect structures with PBEsol, and then, with r²SCAN, the best at each charge that the defect held. A relaxation stops, often at its first step in the second functional, once it is predicted to gain under 4 meV more in the first or 8 meV in the second, and that gain is counted. One that runs out of steps may have up to 50 meV left. The size correction (after Kumagai and Oba) uses a static permittivity of 10.0.", "The remaining notes are on the crystal's structure and ground state.", "The gap in r²SCAN is typically 20 to 30% too narrow, by our tests."], "caution": "Some of these results are doubtful; see the notes after them.", "structure": {"cell": {"a": 4.011, "c": 19.629}, "sites": [["Zn", "3a", 0, 0, 0], ["Al", "3a", 0, 0, 0.496], ["As", "3a", 0, 0, 0.1234], ["Se", "3a", 0, 0, 0.6205]], "relaxed_in": "r²SCAN", "starting_structure": "a calculated one, made by putting other elements into a structure from the Materials Project or the Crystallography Open Database and relaxing it with the learned potential PET-OMat"}, "values": {"host_band_gap_eV": 2.42, "stable_charges": [1, 0], "transition_levels": [{"charges": "+1/0", "above_valence_band_eV": 2.4, "below_conduction_band_eV": 0.02, "kind": "shallow donor"}], "formation_energy_with_fermi_level_at_valence_band_top_eV": {"+1": -1.01, "0": 1.39, "-1": 3.92}, "formation_energy_with_fermi_level_in_mid_gap_eV": 0.2, "growth_for_these_energies": {"favours_the_defect": "most", "chemical_potentials_from_elements_at_0_K_eV": {"Se": -1.7, "As": -1.19}, "in_equilibrium_with": ["elemental Zn", "solid ZnAl₂Se₄ from the Materials Project"]}, "opposite_growth": {"chemical_potentials_from_elements_at_0_K_eV": {"Se": -1.49, "As": -0.23}, "in_equilibrium_with": ["solid AlAs from the Materials Project", "solid Zn₃As₂ from the Materials Project", "solid ZnAs₂ from the Materials Project"], "adds_to_formation_energy_eV": 0.74}}, "ground_state": {"method": "r²SCAN", "program": "our DFT code", "energy_above_hull_meV_per_atom": 1, "magnetic_order": "none"}, "notes_on_the_results": {"notes": ["Aligned by the mean electrostatic potential, HSE06's valence-band top lies 0.25 eV below r²SCAN's, and its conduction-band bottom 0.17 eV above r²SCAN's, whose gap is 2.00 eV with the supercell's settings. Unless it is said below, a deep level stays put while those edges move, so its depth changes by that edge's shift.", "The level (+1/0) is shallow: no deeper state of its electron was found by a search that began in PBEsol, and a hydrogen-like model with a calculated band mass of 0.16 free-electron masses binds it by roughly 0.021 eV. No negative state was found to be stable in the gap (though the crossing (+1/−1) lies only 0.05 eV inside the conduction band).", "At a charge of +1, it has 3 Al at 2.52 Å and 1 Zn at 2.57 Å, where As had 1 Zn at 2.42 Å and 3 Al at 2.44 Å.", "At a charge of −1 it or the atoms near it can rearrange, but the best such structure that was found misses being stable by 0.11 eV where it comes nearest: it has 3 Al at 2.46 Å, where As had 1 Zn at 2.42 Å and 3 Al at 2.44 Å (of which 1 Zn is now 4.07 Å away), and one Zn atom has moved 1.6 Å away from the defect's site.", "These energies put the crystal 1 meV per atom above its competing phases of other formulas, which is within the functional's error, so it is taken as level with them, which narrows the chemical potentials' range or fixes them.", "With the Fermi level less than 1.01 eV above the valence-band top its energy is below zero, so it would form until it had pushed the Fermi level back.", "Only the nearest neighbours are listed, so longer bonds may be left out. HSE06 often makes so wide a gap too narrow, by a few tenths of an eV or, in the widest, by over 2 eV, so levels may lie further from one edge or both than is given, and one just inside the true gap may be missed. The edges' error also passes into the formation energies of charged states, and of those with a shallow or localised carrier."]}, "run_times": {"this_property": ["Our DFT code, r²SCAN single point (4 atoms, 108 k-points): 3 s on 4 vCPUs (AMD EPYC 9R45).", "Our DFT code, HSE06 single point (4 atoms, 108 k-points): 9 s on 16 vCPUs (AMD EPYC).", "Our DFT code, r²SCAN single point with band energies (4 atoms, 196 k-points, bands at 4 k-points): 8 s on 4 vCPUs (AMD EPYC).", "Our DFT code, r²SCAN DFPT Γ-point phonons, permittivity and Born charges with their ground state (4 atoms, 196 k-points, further k-points of its own for the field's response): 57 s on 4 vCPUs (Intel Xeon 6975P-C).", "pydefect, finite-size charge corrections, 9 runs: 2 to 3 s each on 4 vCPUs (AMD EPYC), summing to 20 s.", "Its runs, timed or not, include those on the perfect crystal, and any on an element, but not those behind its hull of competing phases."]}}